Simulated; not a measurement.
{"formula": "Na2ScInBr6", "space_group": "R3", "property": "electric field gradients and quadrupole couplings", "method": {"name": "r²SCAN+rVV10", "program": "dft", "known_error": "In our tests on 74 crystals, 83 quadrupole couplings of various elements lay typically 10% from the measured ones, and within 25% four times in five, though small ones can be far off."}, "notes": ["The gradients are for atoms at rest. Vzz is the tensor's principal value of largest size. A coupling is the size of eQVzz/h, for the isotope's tabulated quadrupole moment Q (Stone, IAEA, INDC(NDS)-0833, 2021). A site's number counts its element's sites in the structure's order.", "Spin–orbit coupling is left out, which can move the gradients at and beside In. In our tests it moved some heavy elements' by next to nothing, and Bi's in Bi₂Se₃ by over half.", "The remaining notes are on the crystal's structure and ground state.", "The gap of a halide in r²SCAN+rVV10 is typically 25 to 35% too narrow, by our tests."], "values": {"sites": {"Na1": {"Vzz_1e21_V_per_m2": 0.197, "asymmetry": 0.0, "isotope": "23Na", "quadrupole_coupling_size_MHz": 0.495, "highest_NQR_line_MHz": 0.247}, "Na2": {"Vzz_1e21_V_per_m2": -0.085, "asymmetry": 0.0, "isotope": "23Na", "quadrupole_coupling_size_MHz": 0.215, "highest_NQR_line_MHz": 0.107}, "Sc": {"Vzz_1e21_V_per_m2": -0.062, "asymmetry": 0.0, "isotope": "45Sc", "quadrupole_coupling_size_MHz": 0.328, "highest_NQR_line_MHz": 0.07}, "In": {"Vzz_1e21_V_per_m2": 1.48, "asymmetry": 0.0, "isotope": "115In", "quadrupole_coupling_size_MHz": 27.6, "highest_NQR_line_MHz": 4.59}, "Br1": {"Vzz_1e21_V_per_m2": 12.9, "asymmetry": 0.5, "Vzz_axis": "towards a neighbouring Sc", "isotope": "79Br", "quadrupole_coupling_size_MHz": 96.0, "highest_NQR_line_MHz": 49.9}, "Br2": {"Vzz_1e21_V_per_m2": 11.2, "asymmetry": 0.31, "Vzz_axis": "at 14° to its shortest bond (to Sc)", "isotope": "79Br", "quadrupole_coupling_size_MHz": 83.9, "highest_NQR_line_MHz": 42.6}}}, "structure": {"cell": {"a": 7.281, "c": 20.045}, "sites": [["Na", "3a", 0, 0, 0], ["Na", "3a", 0, 0, 0.4803], ["Sc", "3a", 0, 0, 0.6706], ["In", "3a", 0, 0, 0.1894], ["Br", "9b", -0.0005, 0.3041, 0.7426], ["Br", "9b", 0.0395, 0.7326, 0.5879]], "relaxed_in": "r²SCAN+rVV10", "starting_structure": "a calculated one from the Alexandria database"}, "ground_state": {"method": "r²SCAN+rVV10", "program": "dft", "energy_above_hull_meV_per_atom": 38, "magnetic_order": "none"}, "notes_on_the_results": {"notes": ["By Löwdin's projections, Br1's p orbital along the axis of Vzz holds 1.76 electrons, and the two across it 1.89 each on average; Br2's p orbital along the axis of Vzz holds 1.75 electrons, and the two across it 1.88 each on average. These counts move charge from anions to cations, so they compare only between sites with like neighbours, and to about 0.03 electron. In our tests an imbalance of under 0.2 electron followed the gradient poorly."]}, "run_times": {"this_property": ["r²SCAN+rVV10 single point with electric field gradients (10 atoms, 5×5×5 k-mesh): 39 s on 4 vCPUs (Intel Xeon).", "r²SCAN+rVV10 single point (10 atoms, 5×5×5 k-mesh): 50 s on 4 vCPUs (Intel Xeon).", "Together these used 5.9 vCPU-minutes."]}}